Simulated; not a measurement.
{"what": "The least recoil energy that knocks H off a surface, as in sputtering and in the ion step of plasma atomic layer etching", "surface": "Si₀.₅Ge₀.₅(100)-(2×1), with one H on each dimer atom, then modified (added HF: 1 in the cell, or 0.8 per nm²)", "kick": "It's given to the H atom, along the outward normal.", "series": "Other records change the material, its ending, the modifier, its coverage, the kicked atoms or the angle.", "method": "Born–Oppenheimer molecular dynamics in plane-wave PAW DFT, with r²SCAN in VASP, a cutoff of 400 eV and no dipole correction. It has a shifted 2×2 mesh, Gaussian smearing of 0.08 eV, whose free energy it follows, and the PAW files F, Ge, H and Si.", "search": "The kicked atoms are given one common velocity, and the rest start still, at 0 K. Velocity Verlet moves them on VASP's forces, with no thermostat and a time step that keeps each move under about 0.1 Å. As bonds stretch, the electrons are solved again from spin-polarised starts, and a lower state is taken. A trial near the threshold then goes back to about where that state became the lower. The energy that it still gains is added to the outward motion of the kicked atoms and their ligands. A trial ends once the leading atom has turned back, or has come clear, with whatever it carries, by 2.5 Å more than the covalent radii's sum and at least 4 Å, or by 0.8 Å less once it's over the whole slab and pulled by under 0.2 eV/Å. One that does neither in 1.6 ps or 700 steps, or that nears the slab's next image, counts as not leaving. One that is clear counts as leaving if it has energy to spare. That is its kinetic energy along the normal, less the binding that remains and the numerical drift of the total energy, of which a hot molecule, or one with atoms that weren't kicked, is charged only its rise's share. The binding comes from the slab and the fragment calculated apart, each neutral and as it stands. Kicks are tried until one that takes it off and one that doesn't lie within 6%. That assumes that a stronger kick never does less, which can fail where the atom runs into others or can take them with it. Where that seemed likely, a weaker kick was tried too.", "limits": "This is one site and one direction, and counts only the first flight. What leaves is taken to be neutral, and the electrons stay in their lowest state that was found. Their total spin is free to change, which a real flight may be too quick for, and would then cost more. There are no vibrations, which would spread the threshold, and no spin–orbit coupling, which would lower it for a heavy open-shell atom. It isn't the ion energy at which sputtering begins, since an ion passes on only part of its energy, and that has to be turned outwards.", "check_against_measurements": "Three thresholds in r²SCAN were checked against electron-beam damage. A threshold's largest part is the energy to free an atom, which was checked by 24 elements' cohesive energies, without zero-point or spin–orbit terms. In r²SCAN those are a mean of 0.36 eV (6%) off, and the differences between elements 0.51 eV (25%), of which 94% have the right sign. The three thresholds meet the marks that were set beforehand, and those differences miss theirs, of 20%. Neither check has a surface of this sort, so it's unchecked.", "slab": "FGe₂₈H₂₅Si₂₈, over 122 Å². The slab was cut from the bulk crystal, with 7 atomic layers and an H-capped back. The lowest 2 layers and their H are held. Of the surface before its modification: The alloy is one random arrangement, with each layer half Ge and every dimer Si–Ge, whereas Ge gathers at a real face. The modified layer is the lowest, in r²SCAN+rVV10 in our DFT code, of those that learned potentials proposed after 4,429 trial structures. A plasma leaves a layer that is less ordered, and often thicker. Its lattice is r²SCAN+rVV10's, from our DFT code. Its free atoms were relaxed in r²SCAN in VASP, to a largest force of 0.04 eV/Å.", "threshold_in_r²SCAN": {"eV": 3.24, "between_eV": [3.159, 3.333], "found": "where the spare energy vanishes, by interpolation", "the_H_leaves_just_above_it_as": "H", "ratio_to_the_frozen_removal_energy": 1.02}, "the_kicked_atoms": {"about": "In r²SCAN, before the kick. Bonds are judged by distance, up to 1.25 times the covalent radii's sum, but none is counted between a compound's cations, and only one for an H on a non-metal. Bader's charges scatter by about 0.1 e between like atoms, and divide a bond between the host's own atoms unreliably.", "kicked_mass_Da": 1.0, "depth_of_the_H_under_the_highest_atom_Å": 0.0, "bonds_to_the_rest_Å": {"H–Ge": [1.54]}, "Bader_charges_e": {"the_kicked_H": -0.26, "mean_of_the_atoms_that_hold_it": {"Ge": 0.24}}, "the_slab's_gap_on_these_k_points_eV": 1.77}, "frozen_removal_energy": {"about": "The energy to take the kicked atoms far away with every atom frozen, theirs and the slab's, as single points on the r²SCAN structure. The slab and the free atoms are each neutral, and each the lowest that a few starting spins led to. The other methods start from r²SCAN's electronic states, and only rVV10 has long-range dispersion. Nothing relaxes, so it's more than a desorption energy.", "eV": {"r²SCAN": 3.18, "r²SCAN+rVV10": 3.19, "PBEsol": 3.17, "RPBE": 2.95, "HSE06": 3.15}, "the_methods": "agree that it costs energy", "spread_eV": 0.24, "spread_%_of_r²SCAN's": 7.5, "moments_in_r²SCAN_μB": {"free H": 1, "the slab that is left": 1.0}}, "trials_in_r²SCAN": [{"kick_eV": 3.159, "outcome": "H comes clear, but would fall back", "after_fs": 31, "steps_calculated": 32, "highest_rise_Å": 2.24, "kinetic_energy_along_the_normal_eV": 0.0, "binding_that_remains_eV": 0.09, "spare_eV": -0.08, "gained_by_changes_of_spin_state_eV": 0.02, "drift_of_the_total_energy_%_of_the_kick": 0.0}, {"kick_eV": 3.333, "outcome": "H leaves", "after_fs": 20, "steps_calculated": 27, "highest_rise_Å": 2.29, "kinetic_energy_along_the_normal_eV": 0.17, "binding_that_remains_eV": 0.08, "spare_eV": 0.09, "gained_by_changes_of_spin_state_eV": 0.02, "drift_of_the_total_energy_%_of_the_kick": 0.1}, {"kick_eV": 4.746, "outcome": "H leaves", "after_fs": 11, "steps_calculated": 26, "highest_rise_Å": 2.31, "kinetic_energy_along_the_normal_eV": 1.61, "binding_that_remains_eV": 0.08, "spare_eV": 1.53, "gained_by_changes_of_spin_state_eV": 0.03, "drift_of_the_total_energy_%_of_the_kick": 0.1}], "the_slowest_flight_that_left": {"about": "In r²SCAN, after the kick of 3.333 eV. The rise, the kinetic energy and the pull are along the normal, for the centre of mass of the kicked atoms with any ligands that hung on them, less any that have broken away. Their moment is that within the PAW spheres, which hold only part of it.", "columns": ["fs", "rise_Å", "kinetic_energy_eV", "the_cell's_potential_energy_eV", "pull_back_eV_per_Å", "moment_μB"], "rows": [[2.26, 0.53, 2.3, 1.04, 2.69, 0.0], [5.26, 1.05, 1.01, 2.29, 2.16, 0.0], [9.73, 1.56, 0.46, 2.82, 0.69, 0.32], [16.03, 2.05, 0.23, 3.04, 0.29, 0.36]], "hardest_pull_eV_per_Å": 2.69, "at_a_rise_of_Å": 0.53, "as_H_comes_clear": {"angle_from_the_normal_deg": 27, "kinetic_energy_of_its_sideways_motion_eV": 0.05, "kinetic_energy_of_the_slab_eV": 0.02, "largest_move_of_an_atom_of_the_slab_Å": 0.03}}, "least_energy_of_a_particle_that_could_give_the_kick": {"about": "By the kinematics of one elastic head-on collision, from the r²SCAN threshold. They hold only for one direct hit from behind the atom, as by an electron that has crossed a thin foil, and aren't thresholds for a plasma's ions.", "an_ion_eV": {"He": 5.05, "Ne": 17.9, "Ar": 33.8, "Kr": 69.0, "Xe": 107.0}, "an_electron_keV": 1.49}, "tests_of_the_method": {"The frozen removal energy in r²SCAN on a Γ-centred 3×3 mesh": {"eV": 3.18, "difference_eV": 0.0, "difference_%": 0.0}}, "structure": {"about": "In Å, with atoms counted from 0.", "cell": [[11.067, 0.0, 0.0], [0.0, 11.067, 0.0], [0.0, 0.0, 24.6]], "symbols": ["Si", "Si", "Ge", "Si", "Ge", "Si", "Ge", "Ge", "Ge", "Si", "Ge", "Si", "Si", "Si", "Ge", "Ge", "H", "H", "H", "H", "H", "H", "H", "H", "H", "H", "H", "H", "H", "H", "H", "H", "Si", "Ge", "Ge", "Si", "Ge", "Si", "Si", "Ge", "Si", "Ge", "Si", "Ge", "Si", "Ge", "Ge", "Si", "Ge", "Si", "Si", "Ge", "Si", "Ge", "Ge", "Si", "Ge", "Si", "Si", "Ge", "Ge", "Ge", "Si", "Si", "Si", "Ge", "Si", "Ge", "Si", "Ge", "Si", "Ge", "H", "H", "H", "H", "H", "H", "F", "H", "H", "H"], "positions": [[8.3, 5.533, 2.959], [0.0, 8.3, 2.959], [8.3, 0.0, 2.959], [0.0, 2.767, 2.959], [2.767, 5.533, 2.959], [5.533, 8.3, 2.959], [2.767, 0.0, 2.959], [5.533, 2.767, 2.959], [9.683, 4.15, 4.343], [1.383, 6.917, 4.343], [9.683, 9.683, 4.343], [1.383, 1.383, 4.343], [4.15, 4.15, 4.343], [6.917, 6.917, 4.343], [4.15, 9.683, 4.343], [6.917, 1.383, 4.343], [7.483, 4.721, 2.046], [9.133, 6.326, 2.044], [0.831, 9.102, 2.049], [10.237, 7.505, 2.044], [7.467, 10.225, 2.018], [9.121, 0.841, 2.006], [10.257, 1.954, 2.036], [0.807, 3.582, 2.037], [3.584, 6.371, 2.0], [1.93, 4.685, 2.029], [6.342, 9.119, 2.042], [4.724, 7.488, 2.036], [1.928, 10.234, 2.017], [3.598, 0.842, 2.015], [6.372, 3.599, 2.017], [4.704, 1.916, 2.021], [0.052, 5.525, 5.701], [2.757, 8.276, 5.745], [11.062, 0.051, 5.765], [2.728, 2.789, 5.668], [5.532, 5.536, 5.722], [8.276, 8.292, 5.685], [5.534, 11.05, 5.718], [8.332, 2.744, 5.786], [1.366, 4.118, 7.092], [4.162, 6.917, 7.23], [1.401, 9.708, 7.057], [4.094, 1.362, 7.029], [6.937, 4.17, 7.063], [9.692, 6.92, 7.029], [6.914, 9.666, 7.13], [9.712, 1.407, 7.234], [2.71, 5.46, 8.585], [5.57, 8.32, 8.612], [2.733, 11.012, 8.425], [5.532, 2.779, 8.37], [8.281, 5.549, 8.368], [11.099, 8.368, 8.43], [8.308, 11.063, 8.613], [0.04, 2.794, 8.554], [4.219, 4.083, 9.948], [6.987, 6.846, 9.843], [4.127, 9.742, 9.851], [6.822, 1.445, 9.944], [9.629, 4.239, 9.863], [1.314, 6.947, 9.943], [9.732, 9.635, 9.922], [1.433, 1.329, 9.822], [6.065, 5.085, 11.106], [8.791, 7.783, 11.136], [4.991, 0.453, 11.121], [7.772, 3.329, 11.177], [10.526, 6.049, 11.153], [2.913, 8.233, 11.253], [-0.033, 11.138, 11.164], [3.253, 2.183, 11.154], [8.361, 8.153, 12.571], [0.685, 10.484, 12.285], [2.831, 2.528, 12.599], [8.155, 3.014, 12.636], [3.94, 7.226, 11.817], [5.343, 0.048, 12.511], [-1.042, 12.196, 11.877], [5.727, 5.492, 12.499], [10.859, 5.655, 12.551], [2.251, 8.935, 12.45]], "held_atoms": [0, 1, 2, 3, 4, 5, 6, 7, 8, 9, 10, 11, 12, 13, 14, 15, 16, 17, 18, 19, 20, 21, 22, 23, 24, 25, 26, 27, 28, 29, 30, 31], "kicked_atoms": [75], "direction_of_the_kick": [0, 0, 1], "moves_of_over_0.2_Å_by_the_end_of_the_trial_at_3.333_eV": {"H 75": [-0.37, 0.32, 2.29]}}, "run_times": ["r²SCAN relaxation in VASP (82 atoms): 538 s on 32 vCPUs (AMD EPYC).", "single point in VASP (r²SCAN), 7 runs (81 to 82 atoms): 127 to 499 s each on 32 vCPUs (AMD EPYC, Intel Xeon).", "single points of a free atom or molecule in VASP, in several spin states (r²SCAN) (1 atoms): 19 s on 16 vCPUs (Intel Xeon).", "a leg of a r²SCAN trajectory in VASP, 3 runs (82 atoms): 1,485 to 2,107 s each on 32 vCPUs (AMD EPYC, Intel Xeon).", "single points in VASP (r²SCAN, r²SCAN+rVV10, PBEsol, RPBE), 2 runs (81 to 82 atoms): 179 to 258 s each on 32 vCPUs (AMD EPYC).", "single points of a free atom or molecule in VASP, in several spin states (r²SCAN, r²SCAN+rVV10, PBEsol, RPBE) (1 atoms): 44 s on 16 vCPUs (Intel Xeon).", "r²SCAN single point in VASP, with Bader's charges by critic2 (82 atoms): 108 s on 32 vCPUs (Intel Xeon).", "single points in VASP (r²SCAN, HSE06), 2 runs (81 to 82 atoms): 750 to 2,326 s each on 32 vCPUs (AMD EPYC, Intel Xeon).", "single points of a free atom or molecule in VASP, in several spin states (r²SCAN, HSE06) (1 atoms): 64 s on 16 vCPUs (AMD EPYC)."]}